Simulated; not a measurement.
{"formula": "La2O2(SO4)", "space_group": "C2/c", "property": "point defect", "of": {"defect": "F on O's site", "site": ["O", "8f", 0.2473, 0.4869, 0.6236]}, "method": {"name": "DD-RSH-CAM supercell at one k-point, with the atoms held where r²SCAN left them after a search in PBEsol, and corrected for its size", "program": "VASP 6.6.1, with our DFT code for the band gap and the permittivities, and pydefect 0.10.1 for the correction", "known_error": "Seventeen donors' levels were 0.19 eV from measured ones on average, but the six deeper than 0.1 eV were 0.4 off and the worst 1.7."}, "notes": ["Only the nearest neighbours are listed, so longer bonds may be left out.", "In our tests on nine oxides of Zn, Cd or main-group metals, DD-RSH-CAM's gap was always wider than the measured one, by 0.7 eV on average. So this gap may be too wide, and levels may lie nearer one edge or both than is given.", "The remaining notes are on the crystal's structure and ground state.", "The gap in r²SCAN is typically 20 to 30% too narrow, by our tests."], "caution": "Some of these results are doubtful; see the notes after them.", "values": {"host_band_gap_eV": 8.55, "stable_charges": [1, 0, -1], "transition_levels": [{"charges": "+1/0", "above_valence_band_eV": 7.07, "below_conduction_band_eV": 1.48}, {"charges": "0/-1", "above_valence_band_eV": 7.48, "below_conduction_band_eV": 1.08}]}, "structure": {"cell": {"a": 14.409, "b": 4.288, "c": 8.389, "beta": 107.05}, "sites": [["La", "8f", 0.1673, 0.0057, 0.0836], ["S", "4e", 0, 0.442, 0.25], ["O", "8f", 0.001, 0.2387, 0.3941], ["O", "8f", 0.0888, 0.3657, 0.7931], ["O", "8f", 0.2473, 0.4869, 0.6236]], "relaxed_in": "r²SCAN", "starting_structure": "a calculated one from the Materials Project"}, "ground_state": {"method": "r²SCAN", "program": "our DFT code", "energy_above_hull_meV_per_atom": 0, "magnetic_order": "none"}, "notes_on_the_results": {"notes": ["Charges from +1 to −1 were calculated, in a supercell of 72 atoms whose images lie 9.6 Å apart. There, at one mean-value k-point, away from Γ, VASP relaxed 13 defect structures with PBEsol, and then, with r²SCAN, the best at each charge that the defect held. A relaxation stops, often at its first step in the second functional, once it is predicted to gain under 4 meV more in the first or 8 meV in the second, and that gain is counted. One that runs out of steps may have up to 50 meV left. The size correction (after Kumagai and Oba) uses a static permittivity of 10.3 to 17.3 by axis. Of three sites it is on the one that is lowest at a charge of +1, by 2.21 and 2.23 eV in PBEsol. Its other charges were started only there, and on another site its levels may differ.", "VASP then ran DD-RSH-CAM on three of the defect's structures and on the perfect cell, with the atoms held. Those are the states that were stable in r²SCAN or might become so, and the hybrid hasn't tested any other charge. The valence-band top is the perfect cell's highest level, moved by r²SCAN's step from its k-point to the true top, and the gap of 8.6 eV is DD-RSH-CAM's by our DFT code. DD-RSH-CAM's share of exact exchange falls from 100% at short range to 28% at long range, which is the inverse of the crystal's electronic permittivity, and is half way between at 0.3 Å.", "As the Fermi level rises through the gap, the defect's charge goes from +1 to 0, then −1. (+1/0) lies 7.07 eV above the valence-band top and 1.48 eV below the conduction-band bottom. (0/−1) lies 7.48 eV above the valence-band top and 1.08 eV below the conduction-band bottom.", "Counting from the valence-band top, the study from r²SCAN's energies, in HSE06's gap of 6.8 eV, has (+1/0) at 5.77 eV; (0/−1) at 6.26 eV. That puts (+1/0) 1.02 eV and (0/−1) 0.53 eV below HSE06's conduction-band bottom.", "At a charge of +1, it has 4 La at 2.51 to 2.54 Å and 7 O at 2.74 to 3.06 Å, where O had 4 La at 2.38 to 2.44 Å and 7 O at 2.78 to 3.10 Å. At a charge of 0, with one unpaired electron and 69% of the atoms' spin on two La, it has 4 La at 2.36 to 2.62 Å and 3 O at 2.84 to 2.96 Å, where O had 4 La at 2.38 to 2.44 Å and 1 O at 2.78 Å, and lies 0.4 Å off the site. At a charge of −1, it has 4 La at 2.29 to 2.67 Å and 2 O at 2.77 to 2.80 Å, where O had 4 La at 2.38 to 2.44 Å and 1 O at 2.78 Å (of which 1 O is now 3.08 Å away), and lies 0.6 Å off the site.", "Much of the conduction-band bottom lies on La, whose 4f levels r²SCAN misplaces, so the defect's levels are less sure than usual."]}, "run_times": {"this_property": ["Our DFT code, r²SCAN DFPT permittivity and Born charges with their ground state (18 atoms, 36 k-points, further k-points of its own for the field's response): 12 s on 16 vCPUs (AMD EPYC).", "Our DFT code, RPA@r²SCAN dielectric matrix at one q-point with its ground state (18 atoms, 3 k-points, 1,034 empty bands, 150 eV screening cutoff): 31 s on 16 vCPUs (AMD EPYC).", "Our DFT code, DD-RSH-CAM single point (18 atoms, 30 k-points): 64 s on 16 vCPUs (AMD EPYC).", "Our DFT code, DD-RSH-CAM's screened stand-in single point with band energies (18 atoms, 30 k-points, bands at 3 k-points): 1.7 min on 16 vCPUs (AMD EPYC).", "Our DFT code, r²SCAN single point (18 atoms, 36 k-points): 9 s on 4 vCPUs (AMD EPYC).", "Our DFT code, HSE06 single point with band energies (18 atoms, 30 k-points, bands at 3 k-points): 90 s on 16 vCPUs (AMD EPYC).", "Our DFT code, r²SCAN single point with band energies (18 atoms, 80 k-points, bands at 4 k-points): 16 s on 4 vCPUs (AMD EPYC).", "Our DFT code, r²SCAN DFPT Γ-point phonons, permittivity and Born charges with their ground state (18 atoms, 36 k-points, further k-points of its own for the field's response): 34 s on 16 vCPUs (AMD EPYC).", "pydefect, finite-size charge corrections, 14 runs: 2 to 3 s each on 4 vCPUs, summing to 38 s.", "Its runs, timed or not, include those on the perfect crystal, and the semilocal search for the defect's structures."]}}